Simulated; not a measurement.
{"formula": "AgIn4AlTe8", "space_group": "P-42m", "property": "spin–orbit splittings at the band edges", "method": {"name": "r²SCAN with spin–orbit coupling", "program": "dft", "known_error": "In our tests on 11 semiconductors with no atom heavier than tellurium, r²SCAN's split-off energies were typically 5% under the measured ones (in Carrier and Wei, arXiv:cond-mat/0403409), while its gaps are usually too narrow, and its spin splittings have had only one test against measurement (Sakano et al., arXiv:1205.3005)."}, "notes": ["The bands, and so the gap, were made self-consistent with spin–orbit coupling, with no atom moved.", "The remaining notes are on the crystal's structure and ground state.", "r²SCAN+rVV10 puts Cu's and Ag's filled d levels too high, so such a compound's gap is typically 0.6 to 1.1 eV too narrow, and can close.", "With spin–orbit coupling a gap in r²SCAN+rVV10 is usually too narrow, so it needn't be nearer the real one than the gap without."], "structure": {"cell": {"a": 6.226, "c": 12.391}, "sites": [["Ag", "1a", 0, 0, 0], ["In", "4m", 0, 0.5, 0.2494], ["Al", "1b", 0.5, 0.5, 0.5], ["Te", "4n", 0.2373, 0.2373, 0.3963], ["Te", "4n", 0.2709, 0.2709, 0.8852]], "relaxed_in": "r²SCAN+rVV10", "starting_structure": "a calculated one, made by putting other elements into a structure from the Materials Project or the Crystallography Open Database and relaxing it with the learned potential PET-OMat"}, "values": {"r²SCAN_gap_without_the_coupling_eV": 0.82, "r²SCAN_gap_with_the_coupling_eV": 0.68, "valence_top_at": "Γ", "conduction_bottom_at": "Γ", "valence_spin_splitting_meV": 0, "valence_spin_splitting_coefficient_α_eV_Å": 0.24, "conduction_spin_splitting_meV": 0, "conduction_spin_splitting_coefficient_α_eV_Å": 0.16}, "ground_state": {"method": "r²SCAN+rVV10", "program": "dft", "energy_above_hull_meV_per_atom": 8, "magnetic_order": "none"}, "notes_on_the_results": {"notes": ["Without the coupling, neither edge is a threefold level that lies clear of the other bands, so no split-off energy is given.", "Spins at the valence edge: the band's two branches lie within 1 meV of each other. Near Γ they part by 2αk, with a linear coefficient α of 0.24 eV Å across [0 0 1] and next to nothing along it. The two branches carry next to no spin.", "Spins at the conduction edge: the band's two branches lie within 1 meV of each other. Near Γ they part by 2αk, with a linear coefficient α of 0.16 eV Å across [0 0 1] and next to nothing along it. The spins turn the opposite way to k as k goes round the point, in Dresselhaus's pattern. Their component along any one axis makes up at most 50% of their squared length, with each direction of k weighted by its splitting squared. Rashba's pattern makes up 0% of the spins' squared length, with the same weights."]}, "run_times": {"this_property": ["r²SCAN single point, 2 runs (14 atoms): 15 s (18 k-points) and 23 s (72 k-points) on 4 vCPUs (AMD EPYC).", "r²SCAN single point with band energies, 2 runs (14 atoms, 72 k-points): 14 s (bands at 24 k-points) and 18 s (bands at 45 k-points) on 16 vCPUs (AMD EPYC).", "r²SCAN+SOC single point with band energies (14 atoms, 36 k-points, with a search for the band edges over many further k-points): 84 s on 16 vCPUs (AMD EPYC).", "Together these used 33 vCPU-minutes."]}}